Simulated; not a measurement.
{"formula": "C28H34N8O4Se2", "space_group": "P-1", "property": "band gap", "method": {"name": "HSE06, without phonons or spin–orbit coupling, but for the values that name the coupling", "program": "dft", "known_error": ""}, "notes": ["Coordinates of k are in the reciprocal axes of the conventional cell."], "structure": {"cell": {"a": 4.913, "b": 12.224, "c": 11.55, "alpha": 84.8, "beta": 77.91, "gamma": 85.82}, "sites": [["C", "2i", 0.0227, 0.1762, 0.1299], ["C", "2i", 0.0505, 0.7791, 0.9877], ["C", "2i", 0.1011, 0.3232, 0.9586], ["C", "2i", 0.1282, 0.9228, 0.8128], ["C", "2i", 0.1981, 0.6511, 0.3866], ["C", "2i", 0.2071, 0.0447, 0.6456], ["C", "2i", 0.272, 0.6218, 0.4992], ["C", "2i", 0.2975, 0.9754, 0.8668], ["C", "2i", 0.3926, 0.5696, 0.7387], ["C", "2i", 0.4506, 0.6833, 0.5385], ["C", "2i", 0.4354, 0.0693, 0.8103], ["C", "2i", 0.4586, 0.3412, 0.346], ["C", "2i", 0.4806, 0.4509, 0.1516], ["C", "2i", 0.5033, 0.7996, 0.3695], ["H", "2i", -0.0032, 0.1569, 0.9499], ["H", "2i", 0.0165, 0.7609, 0.8057], ["H", "2i", 0.0466, 0.3903, 0.0173], ["H", "2i", 0.0499, 0.3519, 0.8729], ["H", "2i", 0.1826, 0.5498, 0.551], ["H", "2i", 0.2471, 0.1542, 0.1179], ["H", "2i", 0.1699, 0.5933, 0.7635], ["H", "2i", 0.276, 0.7614, 0.9752], ["H", "2i", 0.2337, 0.3629, 0.3666], ["H", "2i", 0.2667, 0.4856, 0.1753], ["H", "2i", 0.3, 0.771, 0.2413], ["H", "2i", 0.3268, 0.3065, 0.9443], ["H", "2i", 0.3322, 0.949, 0.9549], ["H", "2i", 0.4035, 0.4935, 0.6946], ["H", "2i", 0.4021, 0.4919, 0.9145], ["H", "2i", 0.476, 0.3745, 0.1101], ["H", "2i", 0.4774, 0.2636, 0.3029], ["O", "2i", 0.0336, 0.6058, 0.3422], ["O", "2i", 0.4068, 0.881, 0.145], ["N", "2i", 0.0882, 0.958, 0.7021], ["N", "2i", 0.3354, 0.7418, 0.3233], ["N", "2i", 0.3774, 0.106, 0.6956], ["N", "2i", 0.4366, 0.2261, 0.5273], ["Se", "2i", 0.1385, 0.0822, 0.4896]], "relaxed_in": "r²SCAN+rVV10", "starting_structure": "a measured one from the Crystallography Open Database"}, "values": {"band_gap_eV": 3.13, "gap_type": "indirect", "valence_top_at": "zone-boundary point k = (0.5, 0.5, 0.5)", "conduction_bottom_at": "zone-boundary point k = (0, 0.5, 0)", "least_direct_gap_eV": 3.17, "least_direct_gap_at": "zone-boundary point k = (0.5, 0.5, 0.5)", "band_gap_with_spin_orbit_eV": 3.12}, "ground_state": {"method": "r²SCAN+rVV10", "program": "dft", "energy_above_hull_meV_per_atom": 168, "band_gap_eV": 2.46, "magnetic_order": "none"}, "notes_on_the_results": {"notes": ["The gap with spin–orbit coupling is HSE06's, less the 0.01 eV that the coupling takes from the gap in r²SCAN on this structure."]}, "run_times": {"this_property": ["HSE06 single point with band energies (76 atoms, 12 k-points, bands at 4 k-points): 56 s on 32 vCPUs (Intel Xeon).", "r²SCAN single point, 2 runs (76 atoms): 19 s (16 k-points) and 45 s (72 k-points) on 16 vCPUs (Intel Xeon).", "r²SCAN single point with band energies, 2 runs (76 atoms, 16 k-points): 37 s (bands at 37 k-points) and 87 s (bands at 80 k-points) on 16 vCPUs (Intel Xeon).", "r²SCAN+SOC single point with band energies (76 atoms, 16 k-points, with a search for the band edges over many further k-points): 49 s on 16 vCPUs (Intel Xeon).", "Together these used 93 vCPU-minutes.", "Of these, the runs added for a study of the band edges with spin–orbit coupling (methods run: r²SCAN, r²SCAN+SOC) used 63 vCPU-minutes.", "A calculation may also rest on runs that weren't added for it."]}}